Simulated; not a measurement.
{"formula": "C5H6N3Br", "space_group": "P-1", "property": "effective masses", "method": {"name": "r²SCAN+rVV10 without spin–orbit coupling or phonons, as the bare bands' conductivity masses, averaged over each edge's carriers at 300 K", "program": "The DFT code and BoltzTraP2 26.3.1"}, "notes": ["A carrier's mass is the harmonic mean over directions.", "The distance to the next band is the least at one k-point, among the states within 0.1 eV of the edge.", "Coordinates of k are in the reciprocal axes of the conventional cell.", "The remaining notes are on the crystal's structure and ground state.", "In a crystal of molecules, the gap in r²SCAN+rVV10 was typically 35 to 45% narrower than by G₀W₀ in our tests."], "structure": {"cell": {"a": 3.845, "b": 9.418, "c": 9.921, "alpha": 65.48, "beta": 83.9, "gamma": 94.62}, "sites": [["C", "2i", 0.0247, 0.0115, 0.2305], ["C", "2i", 0.1277, 0.1481, 0.0993], ["C", "2i", 0.1532, 0.7132, 0.7908], ["C", "2i", 0.1762, 0.9777, 0.6505], ["C", "2i", 0.4353, 0.56, 0.6758], ["H", "2i", 0.1664, 0.4771, 0.9009], ["H", "2i", 0.2848, 0.1466, 0.0023], ["H", "2i", 0.2729, 0.0806, 0.5458], ["H", "2i", 0.3123, 0.3626, 0.3649], ["H", "2i", 0.2873, 0.5898, 0.5815], ["H", "2i", 0.5165, 0.5618, 0.287], ["N", "2i", 0.0381, 0.2857, 0.0867], ["N", "2i", 0.2403, 0.5746, 0.801], ["N", "2i", 0.2629, 0.8409, 0.6596], ["Br", "2i", 0.1516, 0.8152, 0.2484]], "relaxed_in": "r²SCAN+rVV10", "starting_structure": "a measured one from the Crystallography Open Database"}, "values": {"electron_mass_mₑ": 3.6, "electron_masses_by_direction_mₑ": {"at 17° from [1−11]": 2.3, "at 2° from [110]": 3.5, "at 28° from [10−1]": 9.2}, "electron_density_of_states_mass_mₑ": 3.9, "effective_density_of_conduction_states_at_300_K_per_cm3": 2e+20, "conduction_bottom_at": "zone-boundary point k = (0.5, −0.5, 0)", "distance_to_the_next_conduction_band_eV": 0.07, "hole_mass_mₑ": 9.9, "hole_masses_by_direction_mₑ": {"at 16° from [01−1]": 5.2, "at 11° from a": 16, "at 13° from [1−1−1]": 21}, "hole_density_of_states_mass_mₑ": 9.5, "effective_density_of_valence_states_at_300_K_per_cm3": 7.4e+20, "valence_top_at": "zone-boundary point k = (0.5, 0.5, 0.5)", "distance_to_the_next_valence_band_eV": 0.02}, "ground_state": {"method": "r²SCAN+rVV10", "program": "dft", "energy_above_hull_meV_per_atom": 280, "magnetic_order": "none"}, "notes_on_the_results": {"notes": ["The remaining notes are on the crystal's structure and ground state.", "Its volume ends 6% smaller than in the measured structure from which it began. The calculation leaves out thermal and zero-point expansion."], "on_the_method": {"known_error": "We have no test on crystals of molecules or on bands as narrow as its electrons' and holes', whose masses depend strongly on the functional, and whose real carriers often hop as small polarons."}}, "run_times": {"this_property": ["r²SCAN+rVV10 single point with band energies, 6 runs (30 atoms, 36 k-points): from 5 s (bands at 1 k-point) to 13 s (bands at 320 k-points) on 16 vCPUs (AMD EPYC), summing to 53 s.", "BoltzTraP2, band interpolation and Boltzmann transport (30 atoms, 4 bands, 373 irreducible k-points): 6 s on 4 vCPUs (AMD EPYC).", "Together these used 15 vCPU-minutes."]}}